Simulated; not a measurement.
{"formula": "CaYPd2", "space_group": "Fm-3m", "property": "optical response and colour of a metal", "method": {"name": "r²SCAN", "program": "dft", "known_error": "In our tests on 21 metals, its reflectance near 633 nm missed the measured one by 4 percentage points in the median, but by 19 to 28 in copper, TiN and AuAl₂, and in an earlier test by 38 in VN."}, "notes": ["The spectrum is that of independent particles, without local fields or spin–orbit coupling. The free electrons' damping isn't calculated, but taken as 0.1 eV. The transitions between bands are smeared by 0.1 eV, and their lifetimes, which would smooth peaks and dips, are left out.", "A reflectance is a flat surface's at normal incidence, and the colour is that of its mirror reflection in daylight. They and ε are means over polarisations. The film is free-standing and has that mean ε, and the sunlight is AM1.5G. The sphere is far smaller than the wavelength, and a value for a range is a mean over photon energy.", "The lowest plasmon is taken as the first energy at which ε₁ rises through zero with an ε₂ under 2, or under 5 if that zero is sharp. The strongest peak of energy loss can lie far higher. Over 8 eV ε₁ often grazes zero, so the plasmon can be many eV wide, and another zero could have counted. Its energy hasn't been tested against measurement."], "values": {"unscreened_plasma_energy_of_free_electrons_eV": 5.79, "lowest_plasmon_eV": 10.18, "interband_onset_eV": null, "reflectance_percent": {"450 nm": 38, "550 nm": 55, "633 nm": 68, "650 nm": 70}, "permittivity_at_633_nm": {"ε1": -8.6, "ε2": 7.4}, "interband_ε2": {"0.5 eV": 6.5, "0.75 eV": 11, "1 eV": 28, "1.25 eV": 23, "1.5 eV": 17, "2 eV": 6.8, "3 eV": 5.9, "5 eV": 6.3}, "plasmonic_quality_−ε1/ε2_at_633_nm": 1.2, "colour_CIELAB": {"L*": 79, "a*": 4, "b*": 18, "C*": 18}, "sunlight_absorbed_by_an_opaque_piece_percent": 36, "daylight_through_a_10_nm_film_percent": 50, "absorption_of_a_small_sphere_in_water_um2_per_um3": {"400 to 700 nm": 35, "700 to 1350 nm": 5.3}, "mean_interband_ε2_from_800_to_2500_nm": 18}, "structure": {"cell": {"a": 6.983}, "sites": [["Ca", "4a", 0, 0, 0], ["Y", "4b", 0.5, 0.5, 0.5], ["Pd", "8c", 0.25, 0.25, 0.25]], "relaxed_in": "r²SCAN", "starting_structure": "a calculated one from the Materials Project"}, "ground_state": {"method": "r²SCAN", "program": "dft", "energy_above_hull_meV_per_atom": 24, "magnetic_order": "none"}, "notes_on_the_results": {"notes": ["The mean ε₁ first rises through zero at 3.22 eV, but with an ε₂ of 5.6 that is too damped to count as a plasmon. The lowest zero that is sharp, or has little loss, is the plasmon at 10.18 eV.", "Up to 8 eV, the mean ε₂ of the transitions between bands has local peaks of 28 at 1.1 eV, 9.6 at 5.3 eV and 8.0 at 6.4 eV. It is already over 1 at 0.3 eV, the lowest energy that is looked at, so no onset is given. A clear window, in which it stays under 1 just above the plasmon, is looked for only where the plasmon lies under 5 eV.", "The absorption of a small sphere of it in water has no strong, clear peak between 0.5 and 5 eV. The sphere's plasmon needs ε₁ near −3.5 and a small ε₂.", "The remaining notes are on the crystal's structure and ground state.", "The crystal lies 24 meV per atom above another structure of this formula, one from Alexandria in space group P4/mmm."]}, "run_times": {"this_property": ["r²SCAN single point with independent-particle optics (4 atoms, 9×9×9 k-mesh, 75 bands, k·p interpolation between the k-points): 27 s on 4 vCPUs (Intel Xeon)."]}}